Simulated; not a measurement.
{"formula": "MnPd3Cu3", "space_group": "P6_3/m", "property": "Bader charges", "method": {"name": "r²SCAN, with Bader's analysis of the density", "program": "our DFT code", "known_error": "In our tests on over 100 crystals, our DFT code's and VASP's mean charges of an element differed by 0.01 e in the median, and by about 0.3 e at most, in perchlorates, where our DFT code's match a calculation with all the electrons."}, "notes": ["A Bader charge is not an oxidation state: in a salt it's usually smaller, and in an alloy it also counts how the atoms share the space.", "Our own script averages the atoms' charges, and gives any maximum of the density on a bond between two like atoms of a non-metal or metalloid to those atoms.", "Electrons between the atoms, as in an electride, count as an atom's unless the density has a maximum there.", "The remaining notes are on the crystal's structure and ground state.", "r²SCAN can give a metal moments that are too large, or that the real one lacks, and can choose the wrong order."], "structure": {"cell": {"a": 7.017, "c": 4.437}, "sites": [["Mn", "2c", "1/3", "2/3", 0.25], ["Pd", "6h", 0.0479, 0.2531, 0.25], ["Cu", "6h", 0.4789, 0.3769, 0.25]], "relaxed_in": "r²SCAN", "starting_structure": "a calculated one from the Alexandria database"}, "values": {"mean_charges_e": {"Mn": 0.84, "Pd": -0.31, "Cu": 0.03}, "mean_basin_volumes_Å3": {"Mn": 11.1, "Pd": 15.8, "Cu": 12.0}}, "ground_state": {"method": "r²SCAN", "program": "our DFT code", "energy_above_hull_meV_per_atom": 88, "magnetic_order": "ferromagnetic"}, "run_times": {"this_property": ["Our DFT code, r²SCAN single point with Bader charges (14 atoms, 528 k-points, spin-polarised): 66 s on 16 vCPUs (Intel Xeon)."]}}